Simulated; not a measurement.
{"formula": "LiGe", "space_group": "I4_1/a", "property": "Seebeck coefficient against doping and temperature", "of": {"carriers": "holes"}, "method": {"name": "Boltzmann equation at a constant relaxation time, on r²SCAN's bands with spin–orbit coupling", "program": "The DFT code and BoltzTraP2 26.3.1", "known_error": "In our tests on six undoped semimetals at 300 K, it had the wrong sign in four, and missed the measured coefficients by 9 to 177 μV/K. In later tests with the DFT code on ScAs and WSi₂, whose bands overlap by over 1 eV, it had the right signs, and missed their small coefficients by up to 7 μV/K. Our only test on a doped crystal whose bands overlap by over 0.1 eV in r²SCAN was Cu₃SbSe₄, which is really a semiconductor, and there it missed measured coefficients by up to 340 μV/K."}, "notes": ["BoltzTraP2 interpolated the bands from 700 k-points that symmetry leaves distinct, and misses further points near the edges by about 6 meV.", "Each mass is that of one parabolic band with as many holes and the same conductivity or Seebeck coefficient. Those are of the holes alone, and count the undoped crystal's own among them.", "The values without an axis are for grains of all orientations side by side.", "While one sign of carrier conducts, the coefficient depends on how the relaxation time changes with energy, and not on its length. The second set of values has scattering in proportion to the density of states, which in doped crystals missed measurements by more, nearly always falling short, and sometimes had the wrong sign. Among undoped semimetals it had the measured sign in CoSi, NbP, NbAs, TaAs and ScAs, but on r²SCAN's bands not in Fe₂VAl.", "Doping only moves the Fermi level in the static crystal's bands, which is crude at 10²¹ per cm³. Phonon drag and polarons are left out, and whether the crystal can be so doped or so heated isn't calculated."], "caution": "Some of these results are doubtful; see the notes after them.", "structure": {"origin_choice": 2, "cell": {"a": 9.741, "c": 5.757}, "sites": [["Li", "16f", 0.0796, 0.115, 0.428], ["Ge", "16f", 0.1072, 0.0516, 0.891]], "relaxed_in": "r²SCAN", "starting_structure": "a measured one from the Crystallography Open Database"}, "values": {"net_doping_per_cm3": [1e+18, 1e+19, 1e+20, 1e+21], "seebeck_coefficient_microvolt_per_K": {"300 K": [-3, -2, 7, 24], "600 K": [-3, -1, 14, 49], "900 K": [3, 4, 19, 68]}, "seebeck_coefficient_with_scattering_by_density_of_states_microvolt_per_K": {"300 K": [25, 25, 29, -1], "600 K": [45, 45, 46, -1], "900 K": [47, 47, 46, 5]}, "seebeck_coefficient_by_axis_microvolt_per_K": {"a": {"300 K": [-5, -4, 4, 24], "600 K": [-3, -2, 12, 49], "900 K": [4, 5, 19, 69]}, "c": {"300 K": [2, 3, 14, 24], "600 K": [-1, 1, 19, 49], "900 K": [0, 1, 18, 66]}}, "conductivity_over_relaxation_time_1e18_per_ohm_m_s": {"300 K": [28, 28, 28, 81], "600 K": [32, 32, 33, 79], "900 K": [39, 39, 40, 77]}, "conductivity_over_relaxation_time_by_axis_1e18_per_ohm_m_s": {"a": {"300 K": [30, 30, 30, 81], "600 K": [34, 34, 34, 79], "900 K": [40, 40, 41, 78]}, "c": {"300 K": [25, 25, 26, 80], "600 K": [30, 30, 31, 79], "900 K": [38, 38, 39, 76]}}, "undoped_seebeck_coefficient_microvolt_per_K": {"300 K": -3, "600 K": -3, "900 K": 2}, "undoped_seebeck_coefficient_with_scattering_by_density_of_states_microvolt_per_K": {"300 K": 25, "600 K": 45, "900 K": 47}, "undoped_seebeck_coefficient_by_axis_microvolt_per_K": {"a": {"300 K": -5, "600 K": -3, "900 K": 4}, "c": {"300 K": 2, "600 K": -1, "900 K": -1}}, "undoped_conductivity_over_relaxation_time_1e18_per_ohm_m_s": {"300 K": 28, "600 K": 32, "900 K": 39}, "undoped_conductivity_over_relaxation_time_by_axis_1e18_per_ohm_m_s": {"a": {"300 K": 30, "600 K": 34, "900 K": 40}, "c": {"300 K": 25, "600 K": 30, "900 K": 38}}, "undoped_carriers_of_each_sign_per_cm3": {"300 K": 1.5e+20, "600 K": 1.8e+20, "900 K": 2.5e+20}, "fermi_level_below_the_valence_band_top_eV": {"300 K": [0.32, 0.32, 0.35, 0.65], "600 K": [0.33, 0.33, 0.36, 0.63], "900 K": [0.35, 0.35, 0.37, 0.61]}, "conductivity_mass_in_electron_masses": {"300 K": [0.25, 0.25, 0.25, 0.35], "600 K": [0.26, 0.26, 0.27, 0.36], "900 K": [0.28, 0.28, 0.29, 0.37]}, "seebeck_mass_in_electron_masses": {"300 K": [0.51, 0.52, 0.54, 0.8], "600 K": [0.55, 0.55, 0.57, 0.83], "900 K": [0.61, 0.61, 0.63, 0.85]}, "highest_power_factor_over_relaxation_time_1e10_W_per_m_K2_s": {"300 K": 4.8, "600 K": 19, "900 K": 36}, "doping_at_that_power_factor_per_cm3": {"300 K": 7e+20, "600 K": 1e+21, "900 K": 1e+21}, "seebeck_coefficient_at_that_power_factor_microvolt_per_K": {"300 K": 28, "600 K": 49, "900 K": 68}, "overlap_of_these_bands_eV": 0.43}, "ground_state": {"method": "r²SCAN", "program": "dft", "energy_above_hull_meV_per_atom": 0, "magnetic_order": "none"}, "notes_on_the_results": {"notes": ["The undoped crystal's own electrons and holes change the coefficient by 10 μV/K or more up to 10²⁰ per cm³ at 300 K, up to 10²⁰ at 600 K and up to 10²⁰ at 900 K, and the second set's often at heavier doping and lower temperature too. Those values, of which some even have their sign reversed, hang on the overlap, and on giving electrons and holes the same relaxation time. r²SCAN can close a real gap. HSE06 gives these bands no gap.", "The bands have an overlap of 0.43 eV, against an overlap of 0.42 eV without spin–orbit coupling. A narrow gap or an overlap can change much with the method, and these results with it.", "Within 0.3 eV of their top, the valence bands have maxima at Γ (one valley).", "If the real crystal has a gap, even HSE06 may leave it too narrow or closed, since the structure was relaxed without one, which can move the bonds that set it.", "The undoped values hang on the overlap, and the coefficient above all on the assumption that electrons and holes have the same relaxation time. At 300 and 600 K the two sets disagree even in its sign, so the bands alone don't settle it.", "The highest power factor is sought among the dopings of 10¹⁷ to 10²¹ per cm³ that give the coefficient the carriers' own sign, and leave the Fermi level within 0.5 eV of the overlap. At 600 and 900 K it is still rising at one of those limits. At 300, 600 and 900 K its coefficient is under 100 μV/K in size, so the carriers' own conduction of heat would leave a poor thermoelectric."]}, "run_times": {"this_property": ["r²SCAN+SOC single point with band energies, 4 runs (16 atoms, 180 k-points): from 19 s (bands at 28 k-points) to 99 s (bands at 262 k-points) on 16 vCPUs (AMD EPYC), summing to 4.7 min.", "BoltzTraP2, band interpolation and Boltzmann transport (16 atoms, 8 bands, 700 irreducible k-points): 14 s on 4 vCPUs (Intel Xeon).", "BoltzTraP2, band interpolation and search for valleys (16 atoms, 8 bands, 700 irreducible k-points): 12 s on 4 vCPUs (Intel Xeon).", "Together these used 77 vCPU-minutes."]}}